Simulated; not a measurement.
{"fragment": "CH3I", "formula": "CH3I", "face": "θ-CuAl₂(001)", "about": "Part of a network of reactions for the thermal atomic layer deposition of CuAl2 on itself. The slab was cut from the crystal at rev-vdW-DF2's lattice (a = 6.044, c = 4.870 Å), and is 7.1 Å thick, with its lowest 55% of atoms held and Al outermost. In rev-vdW-DF2 it had the lowest surface energy of 29 endings of 9 low-index faces that aren't polar, each in its smallest cell, at chemical potentials midway between those of the film's equilibria with its two neighbouring solids. In rev-vdW-DF2's tests of this slab with Cl, CO and an adatom, a finer k-mesh than the energies' moved an energy of adsorption by up to 0.07 eV (5.8%), a wider cell (where the site was the same) by 0.02 eV (1.8%), and more held layers by 0.10 eV (8.0%), where the percentages are of those energies' mean size. The film is taken to be this form of the crystal, though it may grow in another, or be amorphous.", "method": "Plane-wave PAW DFT. rev-vdW-DF2 made the structures and vibrations, from starts that learned potentials proposed, and r²SCAN+rVV10, optB88-vdW and RPBE are single points on those structures. optB88-vdW is close kin to rev-vdW-DF2, so their agreement shows little, and RPBE has no dispersion, so it binds large fragments too weakly. A star marks what is adsorbed. Each fragment is alone in its cell on a clean face, where a film that grows is crowded and rough. Energies are electronic, with no zero-point energy unless they say so. The slab is Al64Cu24, with its lowest 48 atoms held, in a cell of 1.46 nm² by 25 Å, with a dipole correction. Its k-mesh is 3×3 for structures and 3×3 for energies, which are extrapolated from a Gaussian smearing of 0.2 eV. Each energy had a search for lower electronic states. rev-vdW-DF2's also tested for a magnet, and the other methods have spin only where it found one. Free molecules and solids were relaxed in rev-vdW-DF2 too, in cells and meshes of their own, and each method has one cutoff for them and the slab. Atoms count as bonded within 1.22 times the sum of their covalent radii plus 0.1 Å, and hollows of different stacking aren't told apart. Wavenumbers are with the slab held still, so by the reduced mass the stretch of a bond to one of its atoms is too low, by up to about half where that atom is much the lighter.", "search": "The learned potential PET-MAD relaxed 40 starts, which were made by docking it at random sites. It then tried 16 changes to the lowest. Another learned potential relaxed 96 more starts. DFT relaxed 5 of the proposed structures.", "known_errors": ["Against 9 binding energies of H, O and small molecules on Ru, Rh and Ir, derived from measurements, the mean absolute error was 0.33 eV (29% of the mean size) in rev-vdW-DF2, 0.49 (43%) in r²SCAN+rVV10, 0.33 (29%) in optB88-vdW and 0.29 (25%) in RPBE. In rev-vdW-DF2, all of them were too strong. RPBE's error is mostly that of NH₃ and two alkanes, which it binds too weakly or not at all. In rev-vdW-DF2, 7 differences between them of over 0.2 eV (0.61 on average) were 25% off, and 100% had the right sign. So rev-vdW-DF2 missed our pass mark (0.2 eV and 25%, with differences under 50% off and 85% right in sign). Trends between faces are barely tested. No measured case had a halogen, a precursor or a large ligand, or was on Mo or a compound.", "A random 75 early fragments were searched again, about three times as hard and from another seed. In rev-vdW-DF2 that found a state over 0.1 eV lower (3% of a mean formation energy) in 6 of them, by at most 0.8 eV. The larger ones among them had had about 50 to 65 starts on PET-MAD, where later ones have 112."], "first_starts_that_became_something_else_on_PET-MAD": {"CH3* + I*": 1}, "adsorption_energy_eV": {"reaction": "CH3I(g) → CH3I*", "rev-vdW-DF2": -0.53, "r²SCAN+rVV10": -0.53, "optB88-vdW": -0.55, "RPBE": -0.09, "range": "0.46 eV, 108% of their mean size (0.02 eV without RPBE)", "signs": "agree"}, "formation_energy_eV": {"reaction": "CH4(g) + HI(g) → CH3I* + H2(g)", "rev-vdW-DF2": 0.13, "r²SCAN+rVV10": 0.2, "optB88-vdW": 0.08, "RPBE": 0.64, "range": "0.56 eV, 213% of their mean size (0.12 eV without RPBE)", "signs": "agree"}, "desorption": {"about": "Whole, by detailed balance with an ideal gas, assuming that every collision sticks with no barrier, on 15 sites a nm². It may react sooner. The adsorbate's atoms vibrate harmonically on a rigid slab, with imaginary modes and those under 50 cm⁻¹ raised to that, which understates the entropy of what is loosely bound.", "°C": [200, 300, 400], "rev-vdW-DF2_zero_point_change_on_adsorbing_eV": 0.0, "free_energy_of_adsorption_at_10_Pa_eV": {"rev-vdW-DF2": [0.54, 0.75, 0.96], "r²SCAN+rVV10": [0.54, 0.75, 0.95], "optB88-vdW": [0.52, 0.73, 0.93]}, "log10_rate_constant_per_s": {"rev-vdW-DF2": [9.6, 10.4, 10.9], "r²SCAN+rVV10": [9.6, 10.4, 10.9], "optB88-vdW": [9.3, 10.2, 10.7], "range": [0.3, 0.2, 0.2]}, "unbound_at_this_structure_or_too_weakly_bound_for_a_rate_in": ["RPBE"]}, "in_rev-vdW-DF2": {"bonded": "I to 1 Al", "bonds_to_the_slab_Å": {"I5–Al(s)": [2.96]}, "own_bonds_Å": {"C1–H2": 1.09, "C1–H3": 1.1, "C1–H4": 1.09, "C1–I5": 2.2}, "bader_charge_e": -0.13, "bader_charges_e": {"C1": -0.17, "H2": 0.05, "H3": 0.05, "H4": 0.05, "I5": -0.09}, "work_function_eV": {"clean": 4.06, "with_it": 3.68}, "largest_move_of_a_slab_atom_Å": 0.08, "wavenumbers_cm-1": "23 30 46 55 61 95 430 818 827 1182 1403 1404 2972 3087 3111", "structure_Å": "C1 0.00 0.00 3.97; H2 -0.63 0.65 4.59; H3 -0.58 -0.56 3.23; H4 0.65 -0.65 4.57; I5 1.32 1.31 2.79; Al(s) 0.51 0.50 0.07"}, "run_times": ["a search for a fragment's poses with the learned potential PET-MAD (93 atoms): 203 s on 16 vCPUs (AMD EPYC).", "relaxations with a learned potential, and not DFT (93 atoms): 14 s on one shared H100.", "rev-vdW-DF2 relaxation of a slab, 6 runs (88 to 93 atoms): 45 to 478 s each on 16 vCPUs (AMD EPYC).", "rev-vdW-DF2 single point on a slab, with a search for lower electronic states, 3 runs (88 to 93 atoms): 29 to 310 s each on 16 vCPUs (AMD EPYC).", "r²SCAN+rVV10 single point on a slab, with a search for lower electronic states, 2 runs (88 to 93 atoms): 112 to 306 s each on 16 vCPUs (AMD EPYC, Intel Xeon).", "optB88-vdW single point on a slab, with a search for lower electronic states, 2 runs (88 to 93 atoms): 32 to 56 s each on 16 vCPUs (AMD EPYC).", "RPBE single point on a slab, with a search for lower electronic states, 2 runs (88 to 93 atoms): 34 to 44 s each on 16 vCPUs (AMD EPYC).", "rev-vdW-DF2 force constants of an adsorbate by finite differences in the DFT code (93 atoms): 584 s on 16 vCPUs (AMD EPYC)."]}